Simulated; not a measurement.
{"formula": "MoCo5", "space_group": "P-62m", "property": "optical response and colour of a metal", "method": {"name": "r²SCAN", "program": "dft", "known_error": "In our tests on 21 metals, its reflectance near 633 nm missed the measured one by 4 percentage points in the median, but by 19 to 28 in copper, TiN and AuAl₂, and in an earlier test by 38 in VN."}, "notes": ["The spectrum is that of independent particles, without local fields or spin–orbit coupling. The free electrons' damping isn't calculated, but taken as 0.1 eV. The transitions between bands are smeared by 0.1 eV, and their lifetimes, which would smooth peaks and dips, are left out.", "A reflectance is a flat surface's at normal incidence, and the colour is that of its mirror reflection in daylight. They and ε are means over polarisations. The film is free-standing and has that mean ε, and the sunlight is AM1.5G. The sphere is far smaller than the wavelength, and a value for a range is a mean over photon energy.", "These are the figures of the magnetic order that is given, and can change much with that order. The plasma energy and colour can be far off if the moments are false.", "The lowest plasmon is taken as the first energy at which ε₁ rises through zero with an ε₂ under 2, or under 5 if that zero is sharp.", "The remaining notes are on the crystal's structure and ground state.", "r²SCAN puts the magnetic metals Cr, Fe and Co too low in energy beside many of their compounds, so one that has been made can seem unstable, most of all where that element is among its competing phases.", "r²SCAN can give a metal moments that are too large, or that the real one lacks, and can choose the wrong order."], "structure": {"cell": {"a": 4.374, "c": 4.1}, "sites": [["Mo", "1a", 0, 0, 0], ["Co", "2c", "1/3", "2/3", 0], ["Co", "3g", 0.3498, 0, 0.5]], "relaxed_in": "r²SCAN", "starting_structure": "a calculated one from the Alexandria database"}, "values": {"unscreened_plasma_energy_of_free_electrons_eV": 3.97, "least_unscreened_plasma_energy_over_polarisations_eV": 3.77, "polarisation_of_plasmon_and_onset": "along c", "lowest_plasmon_eV": null, "interband_onset_eV": null, "reflectance_percent": {"450 nm": 63, "550 nm": 62, "633 nm": 61, "650 nm": 61}, "permittivity_at_633_nm": {"ε1": 4.8, "ε2": 37}, "interband_ε2": {"0.5 eV": 94, "0.75 eV": 49, "1 eV": 37, "1.25 eV": 43, "1.5 eV": 42, "2 eV": 37, "3 eV": 31, "5 eV": 7.2}, "colour_CIELAB": {"L*": 83, "a*": 0, "b*": -1, "C*": 1}, "sunlight_absorbed_by_an_opaque_piece_percent": 36, "daylight_through_a_10_nm_film_percent": 11, "width_of_hyperbolic_range_eV": 0.0, "absorption_of_a_small_sphere_in_water_um2_per_um3": {"400 to 700 nm": 7.6, "700 to 1350 nm": 3.3}, "mean_interband_ε2_from_800_to_2500_nm": 48}, "ground_state": {"method": "r²SCAN", "program": "dft", "energy_above_hull_meV_per_atom": 174, "magnetic_order": "ferromagnetic"}, "notes_on_the_results": {"notes": ["The free electrons' plasma energy is 3.97 eV (3.8 across c and 4.3 along c). The plasmon is given for light polarised along c, where the crystal conducts best. That polarisation's ε₁ first rises through zero at 1.26 eV, but with an ε₂ of 37 that is too damped to count as a plasmon. That polarisation has no plasmon up to 24 eV.", "Up to 8 eV, the mean ε₂ of the transitions between bands has a local peak of 4.4 at 7.4 eV. For light polarised along c, the ε₂ of the transitions between bands is already over 1 at 0.3 eV, the lowest energy that is looked at, so no onset is given.", "The absorption of a small sphere of it in water has no strong, clear peak between 0.5 and 5 eV, but rises to 58 μm² per μm³ by 5 eV. The sphere's plasmon needs ε₁ near −3.5 and a small ε₂.", "From 0.89 eV to 1.26 eV, ε₁ is negative for one polarisation and positive for another, and that is the widest of several such stretches. But to count as hyperbolic it has to be larger in size than ε₂ in both, and no such range is 0.05 eV wide. Within that stretch it comes nearest at 1.01 eV, where ε is 9.4 + 37i across c and −9.9 + 39i along c."]}, "run_times": {"this_property": ["r²SCAN single point with independent-particle optics (6 atoms, 12×12×12 k-mesh, 108 bands, k·p interpolation between the k-points, spin-polarised): 3.3 min on 4 vCPUs (Intel Xeon)."]}}